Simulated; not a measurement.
{"formula": "LiCe2CuO2Se2", "space_group": "P-4m2", "property": "magnetic ground state among collinear orders", "method": {"name": "r²SCAN", "program": "dft", "known_error": "On compounds of Ce, Yb and the actinides in our tests, it told rightly whether a magnet has a net moment or is an antiferromagnet in 29 of 41, and gave moments to 30 of 43 that have no magnetic order. Its competing phases and elements may have used any of our builds. Put on one zero, their energies agreed within 0.13 meV per atom in nine of ten, but about one magnetic run in fifty ended in another state."}, "notes": ["The moments are spins alone, and a site's is that within a sphere whose radius is about 0.4 of its atom's shortest bond.", "r²SCAN leaves the 4f electron of trivalent Ce at the Fermi level, which can make an insulator a metal. A partly filled 4f shell has several states in r²SCAN, and a calculation can end in one that is up to 0.1 eV per atom above the lowest. r²SCAN binds monovalent Cu in oxides too weakly against divalent Cu and the metal, by about 0.1 eV for each Cu atom in our test against measurement. So it makes Cu₂O unstable against CuO and Cu, though the real one is stable.", "Beside the open 4f shell of trivalent Ce, Eu or Yb, the gap in r²SCAN usually opens at the 4f levels, and was 4 to 8 times too narrow in our tests on five oxides.", "The moment on Ce is the spin alone, without the orbital moment, which opposes the spin and is usually larger."], "caution": "Some of these results are doubtful; see the notes after them.", "structure": {"cell": {"a": 4.043, "c": 8.792}, "sites": [["Li", "1a", 0, 0, 0], ["Ce", "2g", 0, 0.5, 0.3628], ["Cu", "1b", 0.5, 0.5, 0], ["O", "1c", 0.5, 0.5, 0.5], ["O", "1d", 0, 0, 0.5], ["Se", "2g", 0, 0.5, 0.8317]], "relaxed_in": "r²SCAN", "starting_structure": "a calculated one from the Open Quantum Materials Database"}, "values": {"magnetic_order": "antiferromagnetic", "kind_of_order_is_decided_in_this_method": false, "net_moment_μB_per_formula_unit": 0.0, "site_moments_μB": {"Ce": [0.93, -0.93]}, "list_of_orders": [{"order": "the ground state's order (spins opposed in half of the Ce–Ce pairs at 3.74 Å, half at 4.02 Å and half at 7.02 Å)", "energy_meV_per_magnetic_atom": -89}, {"order": "spins opposed in half of the Ce–Ce pairs at 3.74 Å, all at 4.02 Å and half at 7.02 Å", "energy_meV_per_magnetic_atom": -83}, {"order": "parallel spins", "energy_meV_per_magnetic_atom": 0}, {"order": "spins opposed in none of the Ce–Ce pairs at 3.74 Å, none at 4.02 Å and all at 7.02 Å", "energy_meV_per_magnetic_atom": 0.9}, {"order": "spins opposed in all of the Ce–Ce pairs at 3.74 Å, none at 4.02 Å and none at 7.02 Å", "energy_meV_per_magnetic_atom": 5.1}]}, "ground_state": {"method": "r²SCAN", "program": "dft", "energy_above_hull_meV_per_atom": 14}, "notes_on_the_results": {"notes": ["By their coarse meshes of k-points, the list's energies can be several meV off.", "The magnetic order is undecided, since the states that were compared may fill their orbitals differently. The values are for the one that ends lowest. Spins are opposed in half of the Ce–Ce pairs at 3.74 Å and in half at 4.04 Å.", "This is the lowest state found from eight collinear starts. The list's distances and energies, per Ce, are from rougher runs with fewer k-points, on the structure relaxed from parallel spins. With the two compared states relaxed and with the full k-points, this state lies 91 meV per Ce below parallel spins. The list leaves out further states, from +5.4 up.", "In our runs on such 4f spins, the parallel order and the best opposed one mostly lie within a few meV, so a difference this large probably comes from another filling of the 4f orbitals. So the order is in doubt."]}}